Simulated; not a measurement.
{"formula": "Pt3Pb2Se2", "space_group": "Cmcm", "property": "Bader charges", "method": {"name": "r²SCAN, with Bader's analysis of the density", "program": "our DFT code", "known_error": "In our tests on over 100 crystals, our DFT code's and VASP's mean charges of an element differed by 0.01 e in the median, and by about 0.3 e at most, in perchlorates, where our DFT code's match a calculation with all the electrons."}, "notes": ["Sites are numbered by element in the order of the structure's list, and are given only where an element's atoms differ by 0.05 e or more.", "A Bader charge is not an oxidation state: in a salt it's usually smaller, and in an alloy it also counts how the atoms share the space.", "Our own script averages the atoms' charges, and gives any maximum of the density on a bond between two like atoms of a non-metal or metalloid to those atoms.", "Electrons between the atoms, as in an electride, count as an atom's unless the density has a maximum there.", "The values leave out spin–orbit coupling."], "structure": {"cell": {"a": 9.115, "b": 12.601, "c": 5.624}, "sites": [["Pt", "4c", 0, 0.1624, 0.25], ["Pt", "8e", 0.2753, 0, 0], ["Pb", "4c", 0, 0.3825, 0.25], ["Pb", "4c", 0, 0.8924, 0.25], ["Se", "8g", 0.2332, 0.6586, 0.25]], "relaxed_in": "r²SCAN", "starting_structure": "a calculated one from the Open Quantum Materials Database"}, "values": {"mean_charges_e": {"Pt": -0.39, "Pb": 0.83, "Se": -0.25}, "charges_of_unlike_sites_e": {"Pb1": 0.87, "Pb2": 0.79}, "mean_basin_volumes_Å3": {"Pt": 21.9, "Pb": 23.7, "Se": 24.1}}, "ground_state": {"method": "r²SCAN", "program": "our DFT code", "energy_above_hull_meV_per_atom": 0, "magnetic_order": "none"}, "run_times": {"this_property": ["Our DFT code, r²SCAN single point with Bader charges (14 atoms, 288 k-points): 20 s on 16 vCPUs (AMD EPYC)."]}}